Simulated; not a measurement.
{"formula": "LiNbO3", "space_group": "R3c", "property": "the elastic constants, and the bulk, shear and Young's moduli", "method": {"name": "small strains, starting from the crystal as relaxed in r²SCAN+rVV10", "program": "our DFT code", "run_in": "r²SCAN+rVV10", "as_run": ["Our DFT code strained the relaxed crystal, in r²SCAN+rVV10."], "in_general": "The cell is strained slightly along each independent direction, its atoms are relaxed, and the elastic constants are read from the stresses, in the ground state's own method and magnetic order. The moduli are Hill's means for a dense polycrystal at 0 K. They say how a perfect crystal gives at first, and nothing of when it yields or breaks. Our DFT code, VASP or ABINIT gives the forces and stresses, and our own scripts fit the constants to them. Outside our DFT code they also relax the atoms, and they correct VASP's stress for its cutoff."}, "notes": ["Our DFT code strained the relaxed crystal, in r²SCAN+rVV10."], "values": {"bulk_modulus_in_GPa": 122, "shear_modulus_in_GPa": 70, "Young's_modulus_in_GPa": 177}, "structure": {"cell": {"a": 5.116, "c": 13.84}, "sites": [["Li", "6a", 0, 0, 0], ["Nb", "6a", 0, 0, 0.2174], ["O", "18b", 0.0428, 0.3445, 0.2806]], "relaxed_in": "r²SCAN+rVV10", "starting_structure": "a measured one from the Crystallography Open Database"}, "notes_on_the_results": {"notes": ["Elastic constants in GPa (atoms relaxed under strains of about 1%, x along a and y in the plane of a and b): C₁₁ = 215, C₁₂ = 66.0, C₁₃ = 73.9, C₃₃ = 247, C₄₄ = 63.9, C₁₄ = 9.6.", "A polycrystal, by Hill's mean: bulk modulus 122 GPa, shear modulus 70.5 GPa, Young's modulus 177 GPa, Poisson's ratio 0.26."]}, "run_times": {"this_calculation": ["Our DFT code, r²SCAN+rVV10 relaxation in a fixed cell for the elastic constants, 5 runs (10 atoms, 6×6×6 k-mesh): from 18 s (5 steps) to 52 s (10 steps) on 16 vCPUs (AMD EPYC), summing to 3.2 min."]}}